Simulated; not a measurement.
{"formula": "La2CuIrO6", "space_group": "P-1", "property": "magnetic ground state among collinear orders", "method": {"name": "r²SCAN+U (U = 3 eV on Cu)", "program": "dft", "known_error": "It can choose the wrong order, or give one to a crystal that really has none, and on three antiferromagnets of divalent Cu in our tests, r²SCAN with a U made the strongest coupling 1.3 to 1.9 times the measured one. Its competing phases and elements may have used any of our builds. Put on one zero, their energies agreed within 0.13 meV per atom in nine of ten, but about one magnetic run in fifty ended in another state."}, "notes": ["The moments are spins alone, and a site's is that within a sphere whose radius is about 0.4 of its atom's shortest bond. That holds only a third to three quarters of a 4d or 5d ion's spin.", "A label such as Cu1 counts that element's sites, in the structure's order.", "The values with spin–orbit coupling rest on a further run, with no atom moved and the spins started along c. All the others leave it out.", "The ground state's two gaps alone don't show whether spin–orbit coupling has inverted the bands.", "The magnetic orders were compared without spin–orbit coupling, which is strong on Ir, and can change which is lowest.", "With a U, an order of the d orbitals can distort a crystal far more than it really does."], "caution": "Some of these results are doubtful; see the notes after them.", "structure": {"cell": {"a": 5.557, "b": 5.998, "c": 7.626, "alpha": 89.84, "beta": 89.57, "gamma": 86.04}, "sites": [["La", "2i", 0.0123, 0.5665, 0.25], ["La", "2i", 0.4774, 0.0633, 0.2495], ["Cu", "1a", 0, 0, 0], ["Cu", "1h", 0.5, 0.5, 0.5], ["Ir", "1b", 0, 0, 0.5], ["Ir", "1e", 0.5, 0.5, 0], ["O", "2i", 0.0924, 0.0271, 0.75], ["O", "2i", 0.1749, 0.2835, 0.4505], ["O", "2i", 0.216, 0.3147, 0.0421], ["O", "2i", 0.3022, 0.8042, 0.4531], ["O", "2i", 0.3095, 0.7996, 0.0466], ["O", "2i", 0.4092, 0.5339, 0.7491]], "relaxed_in": "r²SCAN+U (U = 3 eV on Cu)", "starting_structure": "a calculated one from the Materials Project"}, "values": {"magnetic_order": "ferromagnetic", "kind_of_order_is_decided_in_this_method": true, "net_moment_μB_per_formula_unit": 2.0, "magnetisation_T": 0.18, "site_moments_μB": {"Cu1": 0.59, "Cu2": 0.59, "Ir1": 0.53, "Ir2": 0.54, "O4": 0.13, "O3": 0.06, "O2": 0.03, "O5": 0.1, "O1": 0.15, "O6": 0.16}, "spin_polarisation_at_fermi_level_percent": -100, "whole_band_gap_of_the_insulating_spin_eV": 2.54, "with_spin_orbit": {"sizes_of_spin_moments_μB": {"Cu": 0.6, "Ir": 0.46, "O": {"from": 0.03, "to": 0.15}}, "net_spin_moment_μB_per_formula_unit": 1.84}, "without_it_on_the_same_k_points": {"sizes_of_spin_moments_μB": {"Cu": 0.59, "Ir": 0.53, "O": {"from": 0.03, "to": 0.16}}, "net_spin_moment_μB_per_formula_unit": 2.0}, "list_of_orders": [{"order": "parallel spins", "energy_meV_per_magnetic_atom": 0}, {"order": "spins opposed in none of the Cu–Ir pairs at 3.81 Å, half at 4.08 Å and all of the Cu–Cu pairs at 5.98 Å", "energy_meV_per_magnetic_atom": 11.5}, {"order": "spins opposed in none of the Cu–Ir pairs at 3.81 Å, half at 4.08 Å and none of the Cu–Cu pairs at 5.98 Å", "energy_meV_per_magnetic_atom": 12.3}, {"order": "Cu opposed to Ir (spins opposed in all of the Cu–Ir pairs at 3.81 Å, all at 4.08 Å and none of the Cu–Cu pairs at 5.98 Å) (0.4 μB on Ir)", "energy_meV_per_magnetic_atom": 38}]}, "ground_state": {"method": "r²SCAN+U", "program": "dft", "energy_above_hull_meV_per_atom": 22}, "notes_on_the_results": {"notes": ["By their coarse meshes of k-points, the list's energies can be several meV off.", "The polarisation is averaged over about 0.1 eV, and is negative since it favours the minority spin.", "The crystal's relaxation began in space group P2_1/c with 20 atoms in the primitive cell, and didn't keep that symmetry.", "The pairs that O bridges at over 140° are Cu–O–Ir at 3.81 to 4.23 Å (147 to 153°).", "This is the lowest state found from 20 collinear starts. The list's distances and energies, per Cu or Ir atom, are from rougher runs with fewer k-points, on the structure to which parallel spins first relaxed. With the two compared states relaxed and with the full k-points, the best other state lies 4.4 meV per Cu or Ir atom higher. The list leaves out further states, from +14.7 up.", "Parallel spins gain 7.4 meV per Cu or Ir atom by a distortion that changes the crystal's symmetry, to which an opposed order led, and the comparison allows for that.", "The electrons with a U may settle in several states, and this is the lowest that a search found in this cell. The orbitals with a U have less symmetry than the starting structure, and the atoms were free to follow.", "It is a half-metal, with its gap in the majority spin.", "The crystal comes out as a metal with its U, which suits insulators: a U favours moments, and an order of charges or orbitals that would open a gap can be missed."]}}